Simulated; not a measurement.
{"formula": "Zr2SeS3", "space_group": "C2/m", "property": "point defect", "of": {"defect": "N on S's site", "site": ["S", "4i", 0.3677, 0, 0.0549]}, "method": {"name": "r²SCAN+rVV10 supercell at one k-point, searched from several starting structures in PBEsol, corrected for its size, and set against HSE06's band edges", "program": "VASP 6.6.1, with our DFT code for the band edges and the permittivity, and pydefect 0.10.1 for the correction", "known_error": "Twenty-four acceptors' levels were 0.26 eV from measured ones on average, and mostly too deep; formation energies were 0.5 eV off for Schottky and Frenkel pairs, nearly all in halides, and a like calculation of neutral oxygen vacancies was 0.8 eV off."}, "notes": ["N₂ is taken as no richer than at 1000 K and 1 bar, and all else is at 0 K.", "Only the nearest neighbours are listed, so longer bonds may be left out."], "caution": "The crystal's structure or ground state is in some doubt; see the notes after the results.", "values": {"host_band_gap_eV": 1.34, "stable_charges": [0, -1], "transition_levels": [{"charges": "0/-1", "above_valence_band_eV": 0.01, "below_conduction_band_eV": 1.33, "kind": "shallow acceptor"}], "formation_energy_with_fermi_level_at_valence_band_top_eV": {"+1": 1.89, "0": 1.75, "-1": 1.76}, "formation_energy_with_fermi_level_in_mid_gap_eV": 1.09, "growth_for_these_energies": {"favours_the_defect": "most", "chemical_potentials_from_elements_at_0_K_eV": {"N": -1.03, "S": -0.88}, "in_equilibrium_with": ["the phases into which the crystal would decompose, in its place", "N₂ gas at 1000 K and 1 bar", "solid ZrS₂ from the Materials Project", "solid Zr₂N₂S from the Materials Project"]}}, "structure": {"cell": {"a": 16.075, "b": 3.707, "c": 12.832, "beta": 130.54}, "sites": [["Zr", "4i", 0.2457, 0, 0.1206], ["Zr", "4i", 0.2528, 0, 0.626], ["Se", "4i", 0.1209, 0, 0.6865], ["S", "4i", 0.1314, 0, 0.1949], ["S", "4i", 0.3677, 0, 0.0549], ["S", "4i", 0.3662, 0, 0.5518]], "relaxed_in": "r²SCAN+rVV10", "starting_structure": "a calculated one from the Alexandria database"}, "ground_state": {"method": "r²SCAN+rVV10", "program": "our DFT code", "energy_above_hull_meV_per_atom": 10, "magnetic_order": "none"}, "notes_on_the_results": {"notes": ["Charges from +1 to −1 were calculated, in a supercell of 48 atoms whose images lie 9.8 Å apart. There, at one mean-value k-point, away from Γ, VASP relaxed twelve defect structures with PBEsol, and then, with r²SCAN+rVV10, the best at each charge that the defect held. A relaxation stops, often at its first step in the second functional, once it is predicted to gain under 4 meV more in the first or 8 meV in the second, and that gain is counted. One that runs out of steps may have up to 50 meV left. The size correction (after Kumagai and Oba) uses a static permittivity of 5 to 46 by axis. Of three sites it is on the one that is lowest at a charge of −1, by 0.01 and 0.02 eV in PBEsol. Its other charges were started only there, and on another site its levels may differ.", "Aligned by the mean electrostatic potential, HSE06's valence-band top lies 0.24 eV below r²SCAN+rVV10's, and its conduction-band bottom 0.18 eV above r²SCAN+rVV10's, whose gap is 0.92 eV with the supercell's settings. Unless it is said below, a deep level stays put while those edges move, so its depth changes by that edge's shift.", "The level (0/−1) is shallow: no deeper state of its hole was found by a search that began in PBEsol, and a hydrogen-like model with a calculated band mass of 0.47 free-electron masses binds it by roughly 0.013 eV. No positive state was found to be stable in the gap (though the crossing (+1/−1) lies only 0.06 eV inside the valence band).", "At a charge of −1, it has 3 Zr at 2.06 Å, where S had 3 Zr at 2.55 to 2.59 Å, and lies 0.7 Å off the site.", "At a charge of +1 it or the atoms near it can rearrange, but the best such structure that was found misses being stable by 0.14 eV where it comes nearest: it has 1 Se at 1.95 Å and 3 Zr at 2.09 to 2.29 Å, where S had 3 Zr at 2.55 to 2.59 Å (of which 1 Zr is now 4.15 Å away), and lies 2.2 Å off the site.", "These energies put the crystal 10 meV per atom above its competing phases of other formulas, which is within the functional's error, so it is taken as level with them, which narrows the chemical potentials' range or fixes them.", "The remaining notes are on the crystal's structure and ground state.", "At its size, the gap in r²SCAN+rVV10 is typically 20 to 40% too narrow, by our tests, and can be under half the real one."]}, "run_times": {"this_property": ["Our DFT code, r²SCAN single point, 2 runs (12 atoms): 14 s (36 k-points) and 24 s (135 k-points) on 4 vCPUs (AMD EPYC).", "Our DFT code, r²SCAN single point with band energies, 2 runs (12 atoms, 80 k-points): 9 s (bands at 69 k-points) and 15 s (bands at 157 k-points) on 16 vCPUs (AMD EPYC).", "Our DFT code, HSE06 single point with band energies (12 atoms, 60 k-points, bands at 4 k-points): 2.8 min on 16 vCPUs (AMD EPYC).", "Our DFT code, r²SCAN single point with band energies (12 atoms, 81 k-points, bands at 4 k-points): 12 s on 4 vCPUs (AMD EPYC).", "Our DFT code, r²SCAN DFPT Γ-point phonons, permittivity and Born charges with their ground state (12 atoms, 80 k-points, 320-point k-mesh for the density and further k-points of its own for the field's response): 2.5 min on 16 vCPUs (AMD EPYC).", "pydefect, finite-size charge corrections, 12 runs: 2 to 3 s each on 4 vCPUs (AMD EPYC), summing to 34 s.", "Its runs, timed or not, include those on the perfect crystal, and any on an element, but not those behind its hull of competing phases."]}}